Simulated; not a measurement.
{"formula": "Zr4ZnSnC2", "space_group": "P-6m2", "property": "orbital make-up of the electronic states", "method": {"name": "r²SCAN, with Löwdin's projections of the states", "program": "our DFT code", "known_error": "In our tests on 61 crystals, our DFT code and VASP agreed within 0.05 eV on a centre and 1 point on a share nine times in ten, but another choice of orbitals often changes a share by 10 to 60% of itself, and typically moves a centre by 0.1 eV, or by 0.3 for an early metal's d and 0.7 for a metal's p."}, "notes": ["Our DFT code projects the states on free atoms' orbitals, made orthogonal by Löwdin's method, and our own script averages over energy, so counts and shares are approximate.", "A shell's centre is the mean energy of the middle 80% of its filled states, over all its element's atoms, and its marks are the means around their 10% and 90% points. Its count includes its share of the bonds, so a formally empty shell has one too.", "In our tests against measurement (in arXiv:1505.05245 and arXiv:2007.11150), r²SCAN put the d states of Zn and Cd 1.6 to 3.2 eV too high.", "Energies are from the Fermi level, and states are counted down to −17 eV. A shell may have gaps between its marks, so its centre is a mean and needn't be a level. Weight in a distant band can pull a mark far out, and the centre too.", "Densities of states are of both spins, and are converged to about 5%, except beside narrow peaks and in dips. Those at the Fermi level are averaged over about 0.1 eV, so beside a steep edge they take in its tail.", "The rest of the states lies in shells that aren't named, such as most elements' outer s, or in no orbital, as between the atoms. Most metals' empty p shells aren't projected on, so their neighbours' counts and shares take in part of that weight.", "These states are calculated without spin–orbit coupling, which would split Sn 5p."], "values": {"filled_shells": {"Zr 4d": {"electrons_per_atom": 3.0, "centre_eV": -2.37, "lower_mark_eV": null, "upper_mark_eV": -0.3}, "Zn 3d": {"electrons_per_atom": 9.9, "centre_eV": -6.7, "lower_mark_eV": -6.8, "upper_mark_eV": -6.6}, "Sn 5s": {"electrons_per_atom": 1.4, "centre_eV": -7.5, "lower_mark_eV": -9.7, "upper_mark_eV": -3.6}, "Sn 5p": {"electrons_per_atom": 2.8, "centre_eV": -2.89, "lower_mark_eV": null, "upper_mark_eV": -1.3}, "C 2p": {"electrons_per_atom": 3.3, "centre_eV": -3.16, "lower_mark_eV": -4.4, "upper_mark_eV": -2.2}}, "states_at_the_fermi_level_per_eV_per_atom": 0.48, "mean_states_per_eV_per_atom_in_ranges_from_the_fermi_level": {"−1.5 to 0 eV": 0.52, "−0.3 to 0 eV": 0.74, "0 to 0.3 eV": 0.28, "0 to 1.5 eV": 0.42}, "shares_at_the_fermi_level_percent": {"Zr 4d": 72, "C 2p": 5, "Sn 5p": 3, "the rest": 20}, "states_at_the_fermi_level_per_eV_per_atom_of_its_element": {"Zr 4d": 0.69, "Zn 3d": 0.013, "Sn 5s": 0.01, "Sn 5p": 0.098, "C 2p": 0.1}}, "structure": {"cell": {"a": 3.35, "c": 14.474}, "sites": [["Zr", "2g", 0, 0, 0.3316], ["Zr", "2h", "1/3", "2/3", 0.1579], ["Zn", "1a", 0, 0, 0], ["Sn", "1d", "1/3", "2/3", 0.5], ["C", "2i", "2/3", "1/3", 0.2449]], "relaxed_in": "r²SCAN", "starting_structure": "a calculated one from the Open Quantum Materials Database"}, "ground_state": {"method": "r²SCAN", "program": "our DFT code", "energy_above_hull_meV_per_atom": 69, "magnetic_order": "none"}, "notes_on_the_results": {"notes": ["Part of Zr 4d lies far down, among the s bands, which pull its lower mark down to −7.0 eV, so that isn't given as a value.", "Part of Sn 5p lies far down, among the s bands, which pull its lower mark down to −6.8 eV, so that isn't given as a value.", "Within 1.5 eV of the Fermi level the density of states, per eV and atom and averaged over about 0.1 eV, is highest (0.77) at −0.10 eV. It stays above half of that from −1.03 to +0.08 eV. Within 1.5 eV of the Fermi level it is lowest (0.27) at +0.20 eV."]}, "run_times": {"this_property": ["Our DFT code, r²SCAN single point with density of states (8 atoms, 432 k-points, 2,645-point k-mesh for the density of states): 45 s on 4 vCPUs (AMD EPYC)."]}}